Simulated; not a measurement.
{"formula": "Ni12P5", "space_group": "I4/m", "property": "orbital make-up of the electronic states", "method": {"name": "r²SCAN, with Löwdin's projections of the states", "program": "our DFT code", "known_error": "In our tests on 61 crystals, our DFT code and VASP agreed within 0.05 eV on a centre and 1 point on a share nine times in ten, but another choice of orbitals often changes a share by 10 to 60% of itself, and typically moves a centre by 0.1 eV, or by 0.3 for an early metal's d and 0.7 for a metal's p."}, "notes": ["Our DFT code projects the states on free atoms' orbitals, made orthogonal by Löwdin's method, and our own script averages over energy, so counts and shares are approximate.", "A shell's centre is the mean energy of the middle 80% of its filled states, over all its element's atoms, and its marks are the means around their 10% and 90% points. Its count includes its share of the bonds, so a formally empty shell has one too.", "Energies are from the Fermi level, and states are counted down to −12 eV, or −17 for P 3p. A shell may have gaps between its marks, so its centre is a mean and needn't be a level. Weight in a distant band can pull a mark far out, and the centre too.", "Densities of states are of both spins, and are converged to about 5%, except beside narrow peaks and in dips. Those at the Fermi level are averaged over about 0.1 eV, so beside a steep edge they take in its tail.", "The rest of the states lies in shells that aren't named, such as most elements' outer s, or in no orbital, as between the atoms. Most metals' empty p shells aren't projected on, so their neighbours' counts and shares take in part of that weight."], "values": {"filled_shells": {"Ni 3d": {"electrons_per_atom": 8.9, "centre_eV": -2.51, "lower_mark_eV": -4.8, "upper_mark_eV": -1.0}, "P 3p": {"electrons_per_atom": 3.8, "centre_eV": -6.11, "lower_mark_eV": -8.1, "upper_mark_eV": -2.7}}, "states_at_the_fermi_level_per_eV_per_atom": 0.55, "mean_states_per_eV_per_atom_in_ranges_from_the_fermi_level": {"−1.5 to 0 eV": 0.95, "−0.3 to 0 eV": 0.45, "0 to 0.3 eV": 0.65, "0 to 1.5 eV": 0.45}, "shares_at_the_fermi_level_percent": {"Ni 3d": 72, "P 3p": 19, "the rest": 9}, "states_at_the_fermi_level_per_eV_per_atom_of_its_element": {"Ni 3d": 0.56, "P 3p": 0.35}}, "structure": {"cell": {"a": 8.54, "c": 5.023}, "sites": [["Ni", "8h", 0.0607, 0.3651, 0], ["Ni", "16i", 0.117, 0.8188, 0.2484], ["P", "2a", 0, 0, 0], ["P", "8h", 0.1949, 0.5866, 0]], "relaxed_in": "r²SCAN", "starting_structure": "a measured one from the Crystallography Open Database"}, "ground_state": {"method": "r²SCAN", "program": "our DFT code", "energy_above_hull_meV_per_atom": 0, "magnetic_order": "none"}, "notes_on_the_results": {"notes": ["Within 1.5 eV of the Fermi level the density of states, per eV and atom and averaged over about 0.1 eV, is highest (1.99) at the lower end of that range. Within 1.5 eV of the Fermi level it is lowest (0.34) at +1.35 eV."]}, "run_times": {"this_property": ["Our DFT code, r²SCAN single point with density of states (17 atoms, 8×8×8 k-mesh, 15×15×15 k-mesh for the density of states): 67 s on 16 vCPUs (AMD EPYC)."]}}